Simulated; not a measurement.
{"formula": "CuScZrS4", "space_group": "Imma", "property": "effective masses", "method": {"name": "r²SCAN without spin–orbit coupling or phonons, as the bare bands' conductivity masses, averaged over each edge's carriers at 300 K", "program": "The DFT code and BoltzTraP2 26.3.1", "known_error": "Our tests don't cover masses that fail their checks, or that are from a gap under 0.1 eV."}, "notes": ["Carrier masses, by BoltzTraP2 on the DFT code's bands in r²SCAN without spin–orbit coupling, whose gap is 0.08 eV. They are averaged over the carriers in all of a band edge's valleys at 300 K, with one relaxation time. The figures in these notes are only a guide, and aren't given as values.", "The remaining notes are on the crystal's structure and ground state.", "r²SCAN puts Cu's and Ag's filled d levels too high, so such a compound's gap is typically 0.6 to 1.1 eV too narrow, and can close."], "caution": "Some of these results are doubtful; see the notes after them.", "structure": {"cell": {"a": 7.382, "b": 7.361, "c": 10.425}, "sites": [["Cu", "4e", 0, 0.25, 0.6205], ["Sc", "4a", 0, 0, 0], ["Zr", "4c", 0.25, 0.25, 0.25], ["S", "8h", 0, 0.0054, 0.2487], ["S", "8i", 0.2434, 0.25, 0.0048]], "relaxed_in": "r²SCAN", "starting_structure": "a calculated one from the Alexandria database"}, "values": {"electron_mass_mₑ": null, "hole_mass_mₑ": null}, "ground_state": {"method": "r²SCAN", "program": "dft", "energy_above_hull_meV_per_atom": 0, "magnetic_order": "none"}, "notes_on_the_results": {"notes": ["Electrons, whose edge lies at Γ: 0.14 mₑ along b, 0.18 along c and 0.31 along a, with a harmonic mean of 0.19. Their density-of-states mass, with all bands and valleys, is 0.16 mₑ. At the edge's own wavevector, the next band lies 0.46 eV higher. Among the states within 0.1 eV of the edge, that vertical distance falls to about 0.38 eV.", "Holes, whose edge lies at Γ: 0.52 mₑ along a, 0.65 along c and 0.80 along b, with a harmonic mean of 0.64. Their density-of-states mass, with all bands and valleys, is 0.94 mₑ. At the edge's own wavevector, the next band lies 0.02 eV lower. Among the states within 0.1 eV of the edge, that vertical distance falls to zero.", "With a gap under 0.1 eV the masses are unsure, since a slight error in the levels could close it, or change a light mass greatly."]}, "run_times": {"this_property": ["r²SCAN single point with band energies, 6 runs (14 atoms, 192 k-points): from 17 s (bands at 141 k-points) to 33 s (bands at 320 k-points) on 16 vCPUs (Intel Xeon), summing to 2.6 min.", "BoltzTraP2, band interpolation and Boltzmann transport (14 atoms, 5 bands, 662 irreducible k-points): 15 s on 4 vCPUs (AMD EPYC).", "Together these used 43 vCPU-minutes."]}}